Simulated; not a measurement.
{"formula": "SrCa2PuO6", "space_group": "R3", "property": "effective masses", "method": {"name": "r²SCAN without spin–orbit coupling or phonons, as the bare bands' conductivity masses, averaged over each edge's carriers at 300 K", "program": "The DFT code and BoltzTraP2 26.3.1"}, "notes": ["A carrier's mass is the harmonic mean over directions.", "The distance to the next band is the least at one k-point, among the states within 0.1 eV of the edge.", "The masses are averaged over magnetic domains.", "A density-of-states mass is that of one band with both spins which would hold as many carriers.", "The moments are held in their order, which a real crystal may have lost at 300 K. Another order, even of nearly the same energy, can halve or double a heavy mass.", "Values are capped at 50 mₑ. A heavier mass is only rough, and the interpolation's noise can make it far too light.", "In reality an actinide's 5f bands are much changed by spin–orbit coupling and by correlation, which are left out, so the figures for any edge that is made of them are only a rough guide.", "Coordinates of k are in the reciprocal axes of the conventional cell.", "The remaining notes are on the crystal's structure and ground state.", "A partly filled 5f shell has several states in r²SCAN, and a calculation can end in one that is up to 0.1 eV per atom above the lowest, with another gap and another ranking of the magnetic orders.", "r²SCAN puts the filled 5f levels of plutonium too high and the empty ones too low, so the real gap may be much wider than r²SCAN's, as it was by 1.5 to 2 eV in our tests of three dioxides.", "With spin–orbit coupling a gap in r²SCAN is usually too narrow, so it needn't be nearer the real one than the gap without.", "r²SCAN can choose the wrong magnetic order, or give one to a crystal that really has none."], "caution": "Some of these results are doubtful; see the notes after them.", "structure": {"cell": {"a": 5.883, "c": 15.319}, "sites": [["Sr", "3a", 0, 0, 0], ["Ca", "3a", 0, 0, 0.2153], ["Ca", "3a", 0, 0, 0.7269], ["Pu", "3a", 0, 0, 0.5156], ["O", "9b", 0.0415, 0.3427, 0.115], ["O", "9b", 0.0669, 0.674, 0.2683]], "relaxed_in": "r²SCAN", "starting_structure": "a calculated one from the Alexandria database"}, "values": {"electron_mass_mₑ": "over 50", "electron_masses_by_direction_mₑ": {"in the ab plane": "over 50", "along c": 48}, "electron_density_of_states_mass_mₑ": 23, "effective_density_of_conduction_states_at_300_K_per_cm3": 2.8e+21, "conduction_bottom_at": "near k = (0.22, −0.07, 1.02)", "distance_to_the_next_conduction_band_of_its_spin_eV": 0.0, "distance_to_the_conduction_bottom_of_the_other_spin_eV": 0.63, "hole_mass_mₑ": 31, "hole_masses_by_direction_mₑ": {"in the ab plane": 44, "along c": 20}, "hole_density_of_states_mass_mₑ": 18, "effective_density_of_valence_states_at_300_K_per_cm3": 1.9e+21, "valence_top_at": "zone-boundary point k = (0.5, 0, 0.5)", "distance_to_the_next_valence_band_of_its_spin_eV": 0.75, "distance_to_the_valence_top_of_the_other_spin_eV": 1.25}, "ground_state": {"method": "r²SCAN", "program": "dft", "energy_above_hull_meV_per_atom": 68, "magnetic_order": "ferromagnetic", "kind_of_order_is_decided_in_this_method": false}, "notes_on_the_results": {"notes": ["Electrons, whose edge lies at a point near k = (0.22, −0.07, 1.02): 68 mₑ in the ab plane and 48.0 along c, with a harmonic mean of 60. Their density-of-states mass, that of one band with both spins which would hold as many carriers as all their valleys do, is 23.2 mₑ. At the edge's own wavevector, the next band of its spin lies 0.06 eV higher. Among the states within 0.1 eV of the edge, that vertical distance falls to zero. The other spin's edge lies about 0.63 eV higher.", "HSE06 puts the valence top near k = (0.45, −0.2, 0.15), so the holes' masses may differ from these.", "The gap of these bands, 0.95 eV, is well under HSE06's, 2.76, so their edges may be other states than the real ones, or have other shapes.", "The remaining notes are on the crystal's structure and ground state.", "The ground state's moments on plutonium are the spins alone, without the orbital moments that spin–orbit coupling brings. The real moments on plutonium, and their order, may be quite different, or they may vanish.", "The magnetic order is undecided, since the lowest states are too close to rank with confidence.", "A distortion to a lower symmetry strains the crystal by up to 0.3% and shifts atoms by up to 0.02 Å, which is averaged out in the structure that is given."], "on_the_method": {"known_error": "We have no test on magnets or on bands as narrow as its electrons' and holes', whose masses depend strongly on the functional, and whose real carriers often hop as small polarons."}}, "run_times": {"this_property": ["r²SCAN single point with band energies, 5 runs (10 atoms, 294 k-points, spin-polarised): from 73 s (bands at 2 k-points) to 2.4 min (bands at 320 k-points) on 16 vCPUs (Intel Xeon), summing to 8.5 min.", "BoltzTraP2, band interpolation and Boltzmann transport (10 atoms, 3 bands, 186 irreducible k-points): 4 s on 4 vCPUs (AMD EPYC).", "Together these used 2.3 vCPU-hours."]}}